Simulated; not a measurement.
{"subject": "Zn₂SnO₄ with Ge on 6.25% of the Zn sites (1.5×10²¹ cm⁻³)", "series": ["Dopants on 6.25% of the Zn sites of Zn₂SnO₄ (1.5×10²¹ cm⁻³)", "Ge on Zn in Zn₂SnO₄"], "host": {"name": "Zn₂SnO₄", "space_group": "P4_122", "conventional_vectors_ang": {"a": [6.133, 0.0, 0.0], "b": [0.0, 6.133, 0.0], "c": [0.0, 0.0, 8.615]}, "about": "Its lattice was relaxed beforehand in our DFT code, with r²SCAN. It's an inverse spinel with its octahedral Zn and Sn ordered.", "conduction_edge_at": "Γ", "valence_edge_at": "0.56 of the way from Γ to Z"}, "cell": {"about": "One neutral dopant in a periodic cell with the undoped lattice, so the dopants form an ordered array, all of them substitutional, with no pairs, clusters or compensating defects. It doesn't show whether so much can be dissolved, or how much of it would be active in a real sample. In particular, one neutral dopant can't form a negative DX centre by taking another's electron.", "formula": "Zn15Sn8O32Ge", "nearest_dopants_apart_ang": 8.7, "vectors_ang": [[6.133, 6.133, 0.0], [-6.133, 6.133, 0.0], [0.0, 6.133, 8.615]]}, "structure": {"method": "r²SCAN in VASP 6.6.1 (our patched build), on a k-mesh of 3×3×3, through Γ, with our own optimiser. PBEsol first relaxed 12 starts with no symmetry in a cell of 56 atoms: the dopant on each of the 2 distinct sites, and on the best one or two, with its neighbours moved out or in, with a bond broken in either of two ways, and shaken. r²SCAN then relaxed the lowest few there, each with the symmetry that it nearly had, and the best once more with no symmetry and a bond stretched. That search was repeated in a cell of 28 atoms, where free electrons cost more, and its best form, if new, was tried too. A form with less symmetry is taken only if it's lower by about 0.03 eV. In r²SCAN, a dopant whose valence differs from the replaced atom's began with a moment, and unless one is given lost it, or was lower without it. A hybrid's own relaxation, which wasn't run, might trap a carrier that this leaves free.", "known_error": "The search can miss a lower form for a dopant with two or more spare electrons. ", "site": "Zn 4c, beside 4 O", "point_group": "2", "keeps_the_site's_symmetry": true, "dopant's_move_ang": 0.03, "bonds_ang": ["O 2.016", "O 2.016", "O 2.184", "O 2.184"], "the_replaced_atom's_bonds_ang": ["O 1.973", "O 1.973", "O 2.016", "O 2.016"], "atoms_near_the_dopant_ang": ["Ge 0.000 0.000 0.000", "O -0.008 -1.656 1.150", "O -1.656 -0.008 -1.150", "O 1.802 -0.023 -1.233", "O -0.023 1.802 1.233", "Zn -2.976 -1.564 -1.092", "Zn -1.564 -2.976 1.092", "Sn -2.998 1.540 -1.091", "Sn 1.540 -2.998 1.091", "O -1.597 3.016 -1.029", "O 3.016 -1.597 1.029", "O 3.000 1.665 0.986", "O 1.665 3.000 -0.986", "O 1.372 0.059 3.306", "O 0.058 1.372 -3.306", "O -1.467 0.044 3.280", "O 0.044 -1.467 -3.280", "Zn -1.539 -0.171 -3.252", "Zn -0.171 -1.539 3.252", "O -1.596 -3.090 -1.020", "O -3.090 -1.596 1.020", "Sn 1.575 -0.118 -3.275", "Sn -0.118 1.575 3.276", "O -3.109 1.659 0.985", "O 1.659 -3.109 -0.985", "Sn 3.193 1.528 -1.095", "Sn 1.528 3.193 1.095", "Zn 3.029 0.024 2.158", "Zn 0.024 3.029 -2.158", "Zn -3.080 0.019 2.150", "Zn 0.019 -3.080 -2.150", "Zn 3.260 -1.541 -1.096", "Zn -1.541 3.260 1.096"], "other_forms": [{"energy_over_it_eV": 0.2, "site": "Zn 4a, beside 6 O", "point_group": "2", "keeps_the_site's_symmetry": true, "dopant's_move_ang": 0.1, "bonds_ang": ["O 1.995", "O 1.995", "O 2.242", "O 2.242", "O 2.514", "O 2.514"]}, {"energy_over_it_eV": 0.29, "site": "Zn 4a, beside 6 O", "point_group": "2", "keeps_the_site's_symmetry": true, "dopant's_move_ang": 0.05, "bonds_ang": ["O 1.909", "O 1.909", "O 1.945", "O 1.945", "O 2.012", "O 2.012"]}], "notes": ["Another site or form lies close, and the other methods might prefer it."]}, "lattice_strain": {"method": "r²SCAN in VASP 6.6.1 (our patched build): the doped cell's stress, less the undoped cell's and corrected for the plane waves' cutoff and the forces left on its atoms, over the host's stiffness. This is the strain that would free the cell, to first order, averaged over the dopant's orientations. It includes the free carriers' own effect. The bands below are at the undoped lattice, and the gap's further change is the undoped host's under this strain, in r²SCAN.", "known_error": "Against measured lattices, for 17 dopants in Si, Ge, diamond, GaAs, GaSb and two oxides, the median error in the strain over the dopants' density was 0.25 Å³, or 9%, with every sign right, which passed our check. In those oxides, Nb's in SrTiO₃ was 1% too large, and Sn's in In₂O₃ 37% too small. It has no layered host.", "mean_linear_strain_percent": 0.435, "by_axis_percent": {"across c": 0.41, "along c": 0.485}, "linear_strain_over_the_dopants'_density_ang3": 2.82, "gap's_further_change_eV": -0.056}, "bands": {"method": "Each method is a self-consistent run in VASP 6.6.1 (our patched build) on the structure above, with a Gaussian smearing of 0.08 eV and no spin–orbit coupling. Our own script unfolds its orbitals by projecting them on the host's Bloch states. A doped cell's band edge is where most of the weight of the host's edge state has gone, so the dopant's own states may lie in the gap beyond it. Where the dopant splits degenerate states, an edge or valley is the mean of those that fold onto one k-point of the cell. Changes are from the same cell with no dopant, and an edge's own shift is against the mean potential at the cores of the host's atoms beyond the dopant's neighbours. A share on an atom is that of the weight within all the atoms' spheres. Carriers count as free where over half of their orbital (or 35%, if that gives a whole number of them) lies on the host's few states nearest the edge, or nearly all on its nearest dozen, and the edge itself holds some. Two filled orbitals that share one such state evenly count as one. The plane waves reach 430 eV, with the PAW files Ge_d_GW, O_GW, Sn_d and Zn_GW. Levels are from the doped cell's valence edge, and their ranges are over the k-points that were run. The dopant's own are the states with over a quarter of their weight on it, within the energies that were looked at. For these levels, an edge that isn't well defined is taken as the undoped cell's, aligned by the potential at the cores, or, in a cell with no free carriers or partly filled band, as its lowest empty level, if that is higher.", "known_error": "Which of a dopant's carriers are bound, and its own levels, weren't checked against measurements, and one dopant in a cell can't be a mixture of charge states. Mo on 6.25% of In₂O₃'s In sites has no free electrons here in HSE06, though measured Mo-doped films have 2 to 5×10²⁰ cm⁻³. In our tests on F in ZnO and Al in Si, a cutoff of 620 eV with finer grids moved the meta-GGAs' change of gap, Fermi level and mass by at most 1%. For Al in 54 atoms of Si, a finer k-mesh moved HSE06's by 3%, 1% and under 1%. The array's shape matters. For 147 dopants in two shapes of cell, scaled to one concentration, r²SCAN's change of gap differed by a median of 0.012 eV (28% of it), and for one in ten by over 0.04 eV, or more than its own size.", "HSE06, a screened hybrid": {"k_mesh": "2×2×2, shifted off Γ", "spin": "It was run without spin.", "outcome": "It gives no free carriers.", "undoped_gap_eV": 3.226, "conduction_edge": {"note": "It isn't well defined, since the dopant spreads its weight over levels that lie well apart.", "split_between": [{"shift_eV": -1.378, "weight_percent": 47}, {"shift_eV": 0.744, "weight_percent": 52}]}, "valence_edge": {"shift_eV": -0.026, "weight_kept_percent": 97, "on_the_dopant_percent": 0.1}, "gap_between_the_cell's_filled_and_empty_bands_at_the_k_points_run_eV": 1.63, "conduction_band_at_the_level_that_one_electron_for_each_dopant_would_reach": {"slope_over_the_undoped_band's": 0.89, "with_only_the_seven_nearest_put_down_to_the_array": 0.86, "with_the_array's_own_slowing": 0.73, "weight_kept_percent": 79, "on_the_dopant_percent": 3.6, "mostly_in_its_shell": "s", "on_the_replaced_atom_when_undoped_percent": 1.9}, "impurity_bands_in_the_gap": [{"range_at_its_few_k_points_eV": [1.87, 2.37], "on_the_dopant_percent": 31, "on_its_neighbours_percent": 46, "can_hold_electrons": 2}], "dopant's_own_levels": [{"shell": "s", "range_at_its_few_k_points_eV": [2.12, 2.37], "on_the_dopant_percent": 31}], "energies_looked_at_eV": [-1.1, 7.5], "notes": ["Its k-mesh is too coarse to give a wide band's mean level or filling, and may part one such band into several entries."]}, "r²SCAN, a meta-GGA": {"k_mesh": "4×4×4, shifted off Γ", "spin": "It was run without spin.", "outcome": "It gives no free carriers.", "undoped_gap_eV": 2.006, "conduction_edge": {"note": "It isn't well defined, since the dopant spreads its weight over levels that lie well apart.", "split_between": [{"shift_eV": -0.839, "weight_percent": 60}, {"shift_eV": 0.86, "weight_percent": 39}]}, "valence_edge": {"shift_eV": -0.026, "weight_kept_percent": 97, "on_the_dopant_percent": 0.1}, "gap_between_the_cell's_filled_and_empty_bands_at_the_k_points_run_eV": 1.076, "impurity_bands_in_the_gap": [{"mean_eV": 1.72, "range_eV": [1.19, 1.82], "filled_percent": 100, "on_the_dopant_percent": 28, "on_its_neighbours_percent": 45, "can_hold_electrons": 2}], "dopant's_own_levels": [{"shell": "s", "lies": "in the gap", "mean_eV": 1.76, "range_eV": [1.65, 1.82], "filled_percent": 100, "on_the_dopant_percent": 28}], "energies_looked_at_eV": [-1.1, 6.4]}, "TASK, a meta-GGA made for band gaps": {"k_mesh": "4×4×4, shifted off Γ", "spin": "It was run without spin.", "outcome": "It gives no free carriers.", "undoped_gap_eV": 2.892, "conduction_edge": {"note": "It isn't well defined, since the dopant spreads its weight over levels that lie well apart.", "split_between": [{"shift_eV": -1.268, "weight_percent": 44}, {"shift_eV": 0.659, "weight_percent": 54}]}, "valence_edge": {"shift_eV": -0.021, "weight_kept_percent": 97, "on_the_dopant_percent": 0.1}, "gap_between_the_cell's_filled_and_empty_bands_at_the_k_points_run_eV": 1.493, "conduction_band_at_the_level_that_one_electron_for_each_dopant_would_reach": {"slope_over_the_undoped_band's": 0.9, "with_only_the_seven_nearest_put_down_to_the_array": 0.86, "with_the_array's_own_slowing": 0.74, "weight_kept_percent": 80, "on_the_dopant_percent": 3.2, "mostly_in_its_shell": "s", "on_the_replaced_atom_when_undoped_percent": 1.8}, "impurity_bands_in_the_gap": [{"mean_eV": 2.01, "range_eV": [1.65, 2.08], "filled_percent": 100, "on_the_dopant_percent": 30, "on_its_neighbours_percent": 47, "can_hold_electrons": 2}], "dopant's_own_levels": [{"shell": "s", "lies": "in the gap", "mean_eV": 2.02, "range_eV": [1.71, 2.08], "filled_percent": 100, "on_the_dopant_percent": 30}], "energies_looked_at_eV": [-1.1, 7.1]}, "LAK, a meta-GGA made for gaps and bonding": {"k_mesh": "4×4×4, shifted off Γ", "spin": "It was run without spin.", "outcome": "It gives no free carriers.", "undoped_gap_eV": 2.263, "conduction_edge": {"note": "It isn't well defined, since the dopant spreads its weight over levels that lie well apart.", "split_between": [{"shift_eV": -0.915, "weight_percent": 56}, {"shift_eV": 0.826, "weight_percent": 42}]}, "valence_edge": {"shift_eV": -0.025, "weight_kept_percent": 97, "on_the_dopant_percent": 0.1}, "gap_between_the_cell's_filled_and_empty_bands_at_the_k_points_run_eV": 1.175, "conduction_band_at_the_level_that_one_electron_for_each_dopant_would_reach": {"slope_over_the_undoped_band's": 0.9, "with_only_the_seven_nearest_put_down_to_the_array": 0.85, "with_the_array's_own_slowing": 0.72, "weight_kept_percent": 77, "on_the_dopant_percent": 4.0, "mostly_in_its_shell": "s", "on_the_replaced_atom_when_undoped_percent": 2.0}, "impurity_bands_in_the_gap": [{"mean_eV": 1.85, "range_eV": [1.37, 1.94], "filled_percent": 100, "on_the_dopant_percent": 29, "on_its_neighbours_percent": 45, "can_hold_electrons": 2}], "dopant's_own_levels": [{"shell": "s", "lies": "in the gap", "mean_eV": 1.89, "range_eV": [1.78, 1.94], "filled_percent": 100, "on_the_dopant_percent": 29}], "energies_looked_at_eV": [-1.1, 6.6]}, "agreement": "The methods agree on the number of free carriers."}, "run_times": ["PBEsol relaxation of a doped cell in VASP, 24 runs (28 to 56 atoms): 44 to 663 s each on 8 vCPUs (AMD EPYC, Intel Xeon).", "r²SCAN relaxation of a doped cell in VASP, 6 runs (28 to 56 atoms): 593 to 2,550 s each on 32 vCPUs (AMD EPYC, Intel Xeon).", "r²SCAN relaxation of a doped cell in VASP, 5 runs (28 atoms): 661 to 3,306 s each on 16 vCPUs (AMD EPYC, Intel Xeon).", "r²SCAN bands of the doped cell in VASP (56 atoms): 1,049 s on 32 vCPUs (AMD EPYC).", "r²SCAN stress of the doped cell in VASP (56 atoms): 1,295 s on 32 vCPUs (AMD EPYC).", "r²SCAN stress of the undoped cell in VASP (56 atoms): 788 s on 32 vCPUs (AMD EPYC).", "r²SCAN bands of the undoped cell in VASP (56 atoms): 508 s on 32 vCPUs (AMD EPYC).", "TASK bands of the doped cell in VASP (56 atoms): 1,428 s on 32 vCPUs (AMD EPYC).", "TASK bands of the undoped cell in VASP (56 atoms): 487 s on 32 vCPUs (AMD EPYC).", "LAK bands of the doped cell in VASP (56 atoms): 955 s on 32 vCPUs (Intel Xeon).", "LAK bands of the undoped cell in VASP (56 atoms): 460 s on 32 vCPUs (AMD EPYC).", "HSE06 bands of the doped cell in VASP (56 atoms): 4,508 s on 32 vCPUs (AMD EPYC).", "HSE06 bands of the undoped cell in VASP (56 atoms): 4,533 s on 32 vCPUs (AMD EPYC)."]}